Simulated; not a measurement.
{"fragment": "CH2CHCH2", "formula": "C3H5", "face": "Co(0001)", "about": "Part of a network of reactions for the thermal atomic layer deposition of Co on itself. The slab was cut from the crystal at rev-vdW-DF2's lattice (a = 2.478, c = 4.003 Å), and is 6.0 Å thick, with its lowest 50% of atoms held. It's a magnet in rev-vdW-DF2, with up to 1.7 μB on an atom, and the learned potentials that proposed its structures take no spin. In rev-vdW-DF2's tests of this slab with Cl, CO and an adatom, a finer k-mesh than the energies' moved an energy of adsorption by up to 0.02 eV (1.2%), a wider cell (where the site was the same) by 0.01 eV (0.7%), and more held layers by 0.02 eV (0.9%), where the percentages are of those energies' mean size. r²SCAN+rVV10 makes the clean slab a stronger magnet than rev-vdW-DF2 does (1.80 μB an atom against 1.67), and can stand apart on it: counted from CH₄ and H₂, it puts a C atom 0.67 eV higher, against at most 0.13 on the pure metals without spin.", "method": "Plane-wave PAW DFT. rev-vdW-DF2 made the structures and vibrations, from starts that learned potentials proposed, and r²SCAN+rVV10, optB88-vdW and RPBE are single points on those structures. optB88-vdW is close kin to rev-vdW-DF2, so their agreement shows little, and RPBE has no dispersion, so it binds large fragments too weakly. A star marks what is adsorbed. Each fragment is alone in its cell on a clean face, where a film that grows is crowded and rough. Energies are electronic, with no zero-point energy unless they say so. The slab is Co64, with its lowest 32 atoms held, in a cell of 0.85 nm² by 22.5 Å, with a dipole correction. Its k-mesh is 2×2 shifted for structures and 3×3 shifted for energies, which are extrapolated from a Gaussian smearing of 0.2 eV. Each energy had a search for lower electronic states. rev-vdW-DF2's also tested for a magnet, and the other methods have spin only where it found one. Free molecules and solids were relaxed in rev-vdW-DF2 too, in cells and meshes of their own, and each method has one cutoff for them and the slab. Atoms count as bonded within 1.22 times the sum of their covalent radii plus 0.1 Å, and hollows of different stacking aren't told apart. Wavenumbers are with the slab held still, so by the reduced mass the stretch of a bond to one of its atoms is too low, by up to about half where that atom is much the lighter.", "search": "The learned potential PET-MAD relaxed 112 starts, which were made by docking it at random sites. It then tried 64 changes to the lowest. Another learned potential relaxed 144 more starts. DFT relaxed 5 of the proposed structures.", "known_errors": ["Against 9 binding energies of H, O and small molecules on Ru, Rh and Ir, derived from measurements, the mean absolute error was 0.33 eV (29% of the mean size) in rev-vdW-DF2, 0.49 (43%) in r²SCAN+rVV10, 0.33 (29%) in optB88-vdW and 0.29 (25%) in RPBE. In rev-vdW-DF2, all of them were too strong. RPBE's error is mostly that of NH₃ and two alkanes, which it binds too weakly or not at all. In rev-vdW-DF2, 7 differences between them of over 0.2 eV (0.61 on average) were 25% off, and 100% had the right sign. So rev-vdW-DF2 missed our pass mark (0.2 eV and 25%, with differences under 50% off and 85% right in sign). Trends between faces are barely tested. No measured case had a halogen, a precursor or a large ligand, or was on Mo or a compound.", "A random 75 early fragments were searched again, about three times as hard and from another seed. In rev-vdW-DF2 that found a state over 0.1 eV lower (3% of a mean formation energy) in 6 of them, by at most 0.8 eV. The larger ones among them had had about 50 to 65 starts on PET-MAD, where later ones have 112."], "first_starts_that_became_something_else_on_PET-MAD": {"CH2CH2CH*": 3, "CH2CH2C* + H*": 1}, "formation_energy_eV": {"reaction": "3 CH4(g) → CH2CHCH2* + 3.5 H2(g)", "rev-vdW-DF2": 1.89, "r²SCAN+rVV10": 1.91, "optB88-vdW": 2.03, "RPBE": 3.33, "range": "1.44 eV, 63% of their mean size (0.14 eV without RPBE)", "signs": "agree"}, "in_rev-vdW-DF2": {"bonded": "C to 3 Co (×2); C to 1 Co", "bonds_to_the_slab_Å": {"C1–Co(s)": [2.19, 2.2, 2.24], "C4–Co(s)": [1.97], "C6–Co(s)": [2.19, 2.21, 2.24]}, "own_bonds_Å": {"C1–H2": 1.11, "C1–H3": 1.13, "C1–C4": 1.45, "C4–H5": 1.09, "C4–C6": 1.45, "C6–H7": 1.13, "C6–H8": 1.11}, "bader_charge_e": -0.52, "bader_charges_e": {"C1": -0.29, "H2": 0.04, "H3": 0.02, "C4": -0.11, "H5": 0.06, "C6": -0.29, "H7": 0.02, "H8": 0.04}, "work_function_eV": {"clean": 5.21, "with_it": 4.36}, "d_band_centre_of_the_bonded_atoms_when_clean_eV": -1.39, "moment_of_the_cell_μB": {"clean": 106.89, "with_it": 105.81}, "largest_move_of_a_slab_atom_Å": 0.11, "wavenumbers_cm-1": "138 147 219 293 295 455 504 655 688 797 932 937 980 1034 1112 1137 1289 1332 1349 2601 2607 2885 2889 3055", "poses_and_their_eV_above_it_on_the_structures_mesh": [["C to 3 Co (×2); C to 1 Co", 0.0], ["C to 3 Co (×2); C to 1 Co", 0.02]], "structure_Å": "C1 0.00 0.00 1.73; H2 -0.06 1.02 2.17; H3 -0.97 -0.55 1.93; C4 1.19 -0.75 2.07; H5 2.00 -0.28 2.64; C6 1.25 -2.16 1.73; H7 0.29 -2.73 1.93; H8 2.11 -2.72 2.17; Co(s) -1.22 -0.68 0.03; Co(s) 1.30 -0.69 0.10; Co(s) 0.05 1.46 0.04; Co(s) 0.05 -2.88 0.03; Co(s) 2.54 -2.85 0.04"}, "run_times": ["a search for a fragment's poses with the learned potential PET-MAD (72 atoms): 300 s on 16 vCPUs (AMD EPYC).", "relaxations with a learned potential, and not DFT (72 atoms): 13 s on one shared H100.", "rev-vdW-DF2 relaxation of a slab, 6 runs (64 to 72 atoms): 82 to 660 s each on 16 vCPUs (AMD EPYC, Intel Xeon).", "rev-vdW-DF2 single point on a slab, with a search for lower electronic states, 3 runs (64 to 72 atoms): 138 to 294 s each on 16 vCPUs (AMD EPYC, Intel Xeon).", "r²SCAN+rVV10 single point on a slab, with a search for lower electronic states, 2 runs (64 to 72 atoms): 241 to 270 s each on 16 vCPUs (AMD EPYC).", "optB88-vdW single point on a slab, with a search for lower electronic states, 2 runs (64 to 72 atoms): 139 to 277 s each on 16 vCPUs (AMD EPYC, Intel Xeon).", "RPBE single point on a slab, with a search for lower electronic states, 2 runs (64 to 72 atoms): 124 to 225 s each on 16 vCPUs (AMD EPYC, Intel Xeon).", "rev-vdW-DF2 force constants of an adsorbate by finite differences in the DFT code, 2 runs (72 atoms): 432 to 1,303 s each on 16 vCPUs (AMD EPYC, Intel Xeon)."]}